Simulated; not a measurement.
{"formula": "Ca2PdGa12", "space_group": "P4/mmm", "property": "plasma frequency and Fermi velocity", "method": {"name": "r²SCAN", "program": "The DFT code and BoltzTraP2 26.3.1", "known_error": "In our tests on 28 metals, its plasma frequencies missed the measured ones by 13% in the median and were mostly too high, most of all in the magnets Fe and FeSn, at 1.7 and 2.6 times the measured."}, "notes": ["BoltzTraP2 interpolated the bands from 180 irreducible k-points. The sums over the Fermi surface are at 300 K, without spin–orbit coupling. The plasma frequency is Drude's, unscreened. All electrons are taken to have one mean free path λ, which isn't calculated. Correlations that make electrons heavier are left out."], "structure": {"cell": {"a": 4.263, "c": 15.897}, "sites": [["Ca", "2g", 0, 0, 0.2482], ["Pd", "1a", 0, 0, 0], ["Ga", "2h", 0.5, 0.5, 0.182], ["Ga", "2h", 0.5, 0.5, 0.3353], ["Ga", "4i", 0, 0.5, 0.089], ["Ga", "4i", 0, 0.5, 0.4228]], "relaxed_in": "r²SCAN", "starting_structure": "a calculated one from the Alexandria database"}, "values": {"plasma_frequency_eV": 5.11, "rms_fermi_velocity_1e5_m_per_s": 8.86, "resistivity_times_mean_free_path_1e-16_ohm_m2": 18.0, "lowest_plasma_frequency_eV": 2.24, "highest_plasma_frequency_eV": 6.05, "resistivity_times_mean_free_path_along_best_axis_1e-16_ohm_m2": 13.0, "resistivity_times_mean_free_path_along_worst_axis_1e-16_ohm_m2": 76.0}, "ground_state": {"method": "r²SCAN", "program": "dft", "energy_above_hull_meV_per_atom": 4, "magnetic_order": "none"}, "notes_on_the_results": {"notes": ["The plasma frequency is 6.05 eV in the ab plane and 2.24 along c, with a root mean square of 5.11. On their own k-mesh, these sums have 0.24 states per eV and atom at the Fermi level.", "The resistivity times λ is 13.0 × 10⁻¹⁶ Ω m² in the ab plane and 76.0 along c, with a harmonic mean of 18.0.", "The remaining notes are on the crystal's structure and ground state.", "The crystal's relaxation began in space group P4/nbm with 30 atoms in the primitive cell, and ended within 0.03 Å of the higher symmetry of space group P4/mmm."]}, "run_times": {"this_property": ["r²SCAN single point with band energies, 5 runs (15 atoms, 243 k-points): from 12 s (bands at 180 k-points) to 50 s (bands at 320 k-points) on 16 vCPUs, summing to 2.1 min.", "BoltzTraP2, band interpolation and Boltzmann transport, 3 runs (15 atoms, 6 bands): from 6 s (40 irreducible k-points) to 9 s (84 irreducible k-points) on 4 vCPUs (AMD EPYC), summing to 23 s.", "Together these used 35 vCPU-minutes."]}}